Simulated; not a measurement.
{"material": "amorphous Si₈₅C₁₅ at 2.364 g/cm³", "nominal_atomic_percent": {"C": 15.0, "Si": 85.0}, "how_its_cells_were_made": "Learned potentials (NEPs) cooled 6 melts of about 100 atoms (starting temperature 2800 to 3100 K) at 6.3 to 98 K/ps, at the stated density. Of several coolings of each, the amorphous one of lowest energy was annealed by the learned potential PET-MAD. The amorphous ones were 6 from the NEP fitted to PBEsol. VASP, in r²SCAN+rVV10 without spin, then relaxed each glass's atoms at 0 K. Springs hindered gas molecules from forming while it was hot. The density is an input. So fast a quench leaves far more dangling bonds than a real film has, and the composition may really crystallise or unmix.", "cell": "Number 5 of 6. One cell's values scatter about the glass's.", "atoms_in_the_cell": {"C": 15, "Si": 85}, "structure": {"method": "A learned potential's quench, last relaxed in r²SCAN+rVV10 by our DFT code.", "cubic_cell_side_angstrom": 12.172, "positions_angstrom": {"C": [[12.08, 0.16, 9.35], [2.43, 1.6, 10.53], [5.54, 8.06, 6.44], [4.38, 3.79, 11.76], [11.85, 2.95, 9.13], [0.51, 3.06, 5.05], [11.37, 0.57, 6.78], [11.59, 6.21, 9.44], [3.72, 3.3, 5.66], [9.05, 1.24, 8.61], [1.89, 1.76, 7.47], [1.3, 0.07, 4.87], [1.58, 4.84, 7.44], [1.71, 4.65, 10.6], [4.05, 3.51, 8.8]], "Si": [[8.6, 9.65, 3.34], [10.28, 10.39, 11.96], [7.14, 4.13, 6.17], [5.59, 2.71, 0.36], [4.71, 8.79, 9.72], [6.09, 0.76, 3.82], [11.0, 8.26, 0.26], [10.91, 1.36, 8.4], [6.55, 4.07, 1.98], [10.84, 9.31, 8.59], [8.73, 5.43, 4.92], [4.93, 5.36, 3.2], [4.62, 6.44, 6.92], [1.85, 10.91, 6.23], [7.37, 4.74, 8.38], [9.02, 0.96, 1.68], [8.47, 2.93, 9.41], [5.58, 9.4, 7.75], [2.66, 0.89, 3.88], [9.55, 3.99, 3.25], [10.09, 12.16, 5.56], [5.84, 7.58, 11.4], [6.18, 10.89, 0.58], [1.6, 0.97, 12.16], [6.93, 1.88, 10.77], [2.93, 12.16, 1.69], [10.54, 1.71, 0.01], [2.33, 6.67, 7.19], [3.07, 9.65, 0.29], [0.58, 4.72, 9.08], [0.16, 11.38, 3.59], [10.52, 7.0, 8.05], [11.65, 2.89, 3.42], [9.3, 6.72, 12.11], [0.28, 2.66, 1.13], [1.09, 1.64, 9.2], [5.1, 8.95, 4.81], [0.32, 4.57, 6.08], [8.22, 6.9, 8.46], [7.77, 2.38, 3.09], [9.03, 10.04, 10.01], [2.33, 3.27, 4.31], [7.49, 8.12, 6.56], [5.01, 4.7, 5.42], [2.58, 5.44, 3.34], [2.58, 6.22, 11.32], [5.19, 8.8, 1.13], [1.84, 7.24, 4.96], [1.63, 6.2, 1.38], [1.77, 9.97, 2.49], [5.69, 7.56, 3.07], [12.12, 11.21, 7.79], [4.78, 5.5, 11.19], [5.2, 0.62, 1.59], [8.44, 0.2, 10.08], [2.87, 3.38, 7.35], [0.29, 7.99, 2.06], [8.5, 10.89, 1.25], [8.46, 5.56, 1.78], [10.67, 9.98, 4.56], [3.77, 0.45, 9.66], [0.67, 1.41, 6.03], [4.57, 10.82, 10.94], [6.76, 10.7, 4.53], [2.79, 9.36, 4.64], [5.1, 5.12, 8.88], [1.98, 8.37, 10.68], [3.17, 0.32, 7.33], [5.34, 2.08, 8.96], [11.75, 7.8, 4.41], [0.55, 4.67, 12.15], [2.64, 8.78, 8.46], [10.76, 6.15, 5.83], [8.27, 0.46, 7.05], [11.81, 12.08, 11.23], [10.64, 0.79, 3.36], [7.98, 7.92, 10.55], [4.47, 1.49, 5.54], [10.81, 5.43, 11.0], [10.47, 3.25, 10.45], [8.0, 7.26, 3.41], [7.33, 10.54, 6.82], [6.48, 1.92, 6.82], [11.94, 7.95, 10.27], [3.13, 3.37, 10.51]]}}, "density": {"method": "It's an input.", "g_per_cm3": 2.36}, "pressure": {"method": "The static pressure at that density, in r²SCAN+rVV10 by our DFT code.", "known_error": "It was within 1.5 GPa of VASP's in 19 films. It depends on the quench, and isn't a prediction of a deposited film's stress.", "gpa": -2.2}, "thermal_conductivity": {"method": "Calculated by the harmonic theory of Allen and Feldman, in r²SCAN+rVV10 without spin, by our plane-wave PAW DFT code. That relaxed the cell's atoms again at its volume, to 0.003 eV/Å, and found its force constants by perturbation theory, at 500 eV and the k-point (¼, ¼, ¼). They were interpolated to 4×4×4 wavevectors. The long-ranged forces of the Born charges are left out in this cell, where the filled and empty levels at that k-point, which may be a defect's, lie within 0.5 eV, and the levels there are smeared by 0.05 eV. A mode's diffusivity sums its couplings to the others by the heat flux, and we gave that sum's delta function a Gaussian's standard deviation of 1.2 meV, which is four spacings of the lower half of the modes. The modes have Bose–Einstein statistics, and the structure is frozen at every temperature. Anharmonicity, the long free paths of sound waves, any electrons' heat and a film's interfaces are left out.", "known_error": "It failed its check, and can read far too low. For 17 films of silicon nitride, silicon and carbon at room temperature, it gave a median 0.7 of the measured value, and 0.4 to 1.0 for eight in ten. It told them apart no better than one constant does. Hydrogenated silicon came out at a third of the measured value, and a bulk diamond-like carbon at under a tenth. Three carbon films read 0.8 to 1.5 at room temperature, and 0.4 to 0.9 at 100 K.", "cautions": ["Some of these results are doubtful; see the notes after them."], "at_300_k_w_per_m_k": 0.73, "along_x_y_and_z_at_300_k_w_per_m_k": [0.721, 0.776, 0.692], "by_temperature_w_per_m_k": {"100 K": 0.412, "150 K": 0.559, "200 K": 0.645, "250 K": 0.697, "300 K": 0.73, "400 K": 0.766, "500 K": 0.784, "600 K": 0.795}, "notes_on_the_results": {"cautions": ["In this cell, halving or doubling the Gaussian changes the value at 100 K by 13%."]}}, "run_times": ["r²SCAN+rVV10 relaxation, perturbation theory and Allen–Feldman sums in our DFT code (100 atoms): 634 s on 16 vCPUs (AMD EPYC)."]}